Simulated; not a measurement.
{"formula": "V12Ga3Sn", "space_group": "Pmmm", "property": "electric field gradients and quadrupole couplings", "method": {"name": "r²SCAN", "program": "dft", "known_error": "In our tests on 74 crystals, none a known magnet or with a U, 83 quadrupole couplings lay typically 10% from the measured ones, but small ones can be far off, and in four salts with nearly degenerate d orbitals Fe's Mössbauer splittings were mostly 1.6 to 3 times too large."}, "notes": ["The gradients are for atoms at rest. Vzz is the tensor's principal value of largest size. A coupling is the size of eQVzz/h, for the isotope's tabulated quadrupole moment Q (Stone, IAEA, INDC(NDS)-0833, 2021). A site's number counts its element's sites in the structure's order.", "Spin–orbit coupling is left out, which can move the gradients at and beside Sn. In our tests it moved some heavy elements' by next to nothing, and Bi's in Bi₂Se₃ by over half.", "The remaining notes are on the crystal's structure and ground state.", "r²SCAN can give a metal moments that are too large, or that the real one lacks, and can choose the wrong order."], "caution": "Some of these results are doubtful; see the notes after them.", "values": {"sites": {"V1": {"Vzz_1e21_V_per_m2": 0.91, "asymmetry": 0.92, "isotope": "51V", "quadrupole_coupling_size_MHz": 1.15, "highest_NQR_line_MHz": 0.224}, "V2": {"Vzz_1e21_V_per_m2": -0.94, "asymmetry": 0.96, "isotope": "51V", "quadrupole_coupling_size_MHz": 1.18, "highest_NQR_line_MHz": 0.228}, "V3": {"Vzz_1e21_V_per_m2": 4.47, "asymmetry": 0.2, "isotope": "51V", "quadrupole_coupling_size_MHz": 5.61, "highest_NQR_line_MHz": 1.2}, "V4": {"Vzz_1e21_V_per_m2": 1.73, "asymmetry": 0.2, "isotope": "51V", "quadrupole_coupling_size_MHz": 2.18, "highest_NQR_line_MHz": 0.465}, "V5": {"Vzz_1e21_V_per_m2": 0.73, "asymmetry": 0.96, "isotope": "51V", "quadrupole_coupling_size_MHz": 0.917, "highest_NQR_line_MHz": 0.177}, "Ga1": {"Vzz_1e21_V_per_m2": 1.5, "asymmetry": 0.84, "Vzz_axis": "at 74° to its shortest bond (to V)", "isotope": "69Ga", "quadrupole_coupling_size_MHz": 6.2, "highest_NQR_line_MHz": 3.45}, "Ga2": {"Vzz_1e21_V_per_m2": 0.61, "asymmetry": 0.62, "isotope": "69Ga", "quadrupole_coupling_size_MHz": 2.51, "highest_NQR_line_MHz": 1.33}, "Sn": {"Vzz_1e21_V_per_m2": 1.93, "asymmetry": 0.73}}}, "structure": {"cell": {"a": 4.826, "b": 4.859, "c": 9.668}, "sites": [["V", "2i", 0.2536, 0, 0], ["V", "2j", 0.2415, 0, 0.5], ["V", "2r", 0, 0.5, 0.1215], ["V", "2r", 0, 0.5, 0.3645], ["V", "4v", 0.5, 0.2474, 0.2427], ["Ga", "1f", 0.5, 0.5, 0], ["Ga", "2q", 0, 0, 0.2493], ["Sn", "1h", 0.5, 0.5, 0.5]], "relaxed_in": "r²SCAN", "starting_structure": "a calculated one from the Alexandria database"}, "ground_state": {"method": "r²SCAN", "program": "dft", "energy_above_hull_meV_per_atom": 44, "magnetic_order": "antiferromagnetic"}, "notes_on_the_results": {"notes": ["By Löwdin's projections, Ga1's p orbital along the axis of Vzz holds 0.98 electrons, and the two across it 0.99 each on average; Ga2's p orbital along the axis of Vzz holds 0.98 electrons, and the two across it 0.99 each on average. These counts move charge from anions to cations, so they compare only between sites with like neighbours, and to about 0.03 electron. In our tests an imbalance of under 0.2 electron followed the gradient poorly.", "At V1, V2, V3, V4, V5 and Sn, a coarser mesh of k-points may change the gradient by up to a quarter, or by 0.04 × 10²¹ V/m² where it is small.", "The gradients are those of the magnetic state, whose order, uneven filling of the orbitals or slight distortion can give a site a gradient or an asymmetry that the structure's symmetry forbids. Where it makes a site's atoms differ, the largest is given. Vzz runs from +0.20 to +0.61 at Ga2, from +3.02 to +4.47 at V3, from −1.01 to +1.73 at V4 and from −0.68 to +0.73 at V5. An NQR line leaves out the hyperfine field of that order, which would split it.", "Where the asymmetry is near 1, Vzz's sign and axis say little.", "The remaining notes are on the crystal's structure and ground state.", "In its magnetic order, a distortion strains the crystal by up to 0.8% and shifts atoms by up to 0.05 Å, which is averaged out in the structure that is given."]}, "run_times": {"this_property": ["r²SCAN single point with electric field gradients, 2 runs (32 atoms, spin-polarised): 8.2 min (144 k-points) and 12 min (224 k-points) on 16 vCPUs (AMD EPYC).", "r²SCAN single point (32 atoms, 192 k-points, spin-polarised): 9.8 min on 16 vCPUs (AMD EPYC).", "Together these used 7.9 vCPU-hours."]}}